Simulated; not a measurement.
{"formula": "VIrPd2", "space_group": "Ama2", "property": "relaxed structure and formation energy", "method": {"name": "r²SCAN", "program": "dft", "known_error": "On magnetic metals in our tests, it missed measured formation enthalpies by 0.08 eV per atom and volumes by 2% on average. Its competing phases and elements may have used any of our builds. Put on one zero, their energies agreed within 0.13 meV per atom in nine of ten, but about one magnetic run in fifty ended in another state."}, "notes": ["A learned potential took the relaxation's first steps, and DFT finished it. No distortion of lower symmetry was looked for, except any that an order of spins or orbitals brings, so the crystal may be unstable against one.", "The values with spin–orbit coupling rest on a further run, with no atom moved and the spins started along c. All the others leave it out.", "The hull is built from a list of measured and predicted phases of these elements, in the same method. Most of those were relaxed by a learned potential and then loosely by DFT, which in a few left the potential's cell as it was.", "In our tests the cohesive energies of 22 transition metals missed by 0.4 eV per atom on average, and a compound carries its elements' errors in proportion.", "The states at the Fermi level are averaged over about 0.1 eV.", "A label such as Pd1 counts that element's sites, in the structure's order.", "The formation energy is relative to bcc V, fcc Ir and fcc Pd (ferromagnetic in r²SCAN, unlike the real metal; the moments lower that metal by about 10 meV per Pd atom).", "Our list of phases has no other structure of this formula, so none was compared.", "r²SCAN can give a metal moments that are too large, or that the real one lacks, and can choose the wrong order."], "caution": "Some of these results are doubtful; see the notes after them.", "values": {"formation_energy_eV_per_atom": -0.284, "energy_above_hull_meV_per_atom": 86, "cohesive_energy_eV_per_atom": 5.28, "band_gap_eV": 0.0, "states_at_fermi_level_per_eV_per_atom": 0.89, "unenhanced_sommerfeld_coefficient_mJ_per_K2_per_mol_of_atoms": 2.09, "density_g_per_cm3": 13.36, "volume_Å3_per_atom": 14.17, "magnetic_order": "antiferromagnetic", "kind_of_order_is_decided_in_this_method": false, "net_moment_μB_per_formula_unit": 0.0, "formation_energy_with_spin_orbit_eV_per_atom": -0.285, "band_gap_with_spin_orbit_eV": 0.0, "states_at_fermi_level_with_spin_orbit_per_eV_per_atom": 0.88, "dimensions_of_bonding": 3, "is_polar": true, "nearest_neighbours_Å": {"V–Ir": 2.64, "Pd–Pd": 2.67}, "neighbours": {"V": "4 Ir (1 at 2.64, 2 at 2.67 and 1 at 2.80 Å) and 8 Pd at 2.68 to 2.79 Å [anticuboctahedron]", "Ir": "4 V (1 at 2.64, 2 at 2.67 and 1 at 2.80 Å), 2 Ir at 2.67 Å and 6 Pd at 2.71 to 2.78 Å [anticuboctahedron]", "Pd1": "4 Pd (1 at 2.67, 2 at 2.71 and 1 at 2.78 Å), 4 Ir (2 at 2.71, 1 at 2.72 and 1 at 2.73 Å) and 4 V (3 at 2.72 and 1 at 2.79 Å) [anticuboctahedron]", "Pd2": "6 Pd at 2.67 to 2.78 Å, 4 V (2 at 2.68, 1 at 2.71 and 1 at 2.74 Å) and 2 Ir at 2.73 and 2.78 Å [anticuboctahedron]"}, "shortest_distances_of_other_pairs_Å": {"V–V": 3.73}, "lowest_mixture_of_other_formulas": [{"formula": "VPd3", "space_group": "I4/mmm", "share_of_atoms": 0.667, "formation_energy_eV_per_atom": -0.278, "structure_is_from": "the Materials Project"}, {"formula": "VIr3", "space_group": "P6_3/mmc", "share_of_atoms": 0.333, "formation_energy_eV_per_atom": -0.554, "structure_is_from": "the Materials Project"}], "energy_above_that_mixture_meV_per_atom": 86}, "structure": {"cell": {"a": 4.377, "b": 9.403, "c": 5.509}, "sites": [["V", "4b", 0.25, 0.1608, 0], ["Ir", "4b", 0.25, 0.4184, 0.2565], ["Pd", "4b", 0.25, 0.1677, 0.5063], ["Pd", "4b", 0.25, 0.4129, 0.7515]], "relaxed_in": "r²SCAN", "before_relaxation": {"source": "a calculated one from the Open Quantum Materials Database", "space_group": "Ama2", "cell": {"a": 4.372, "b": 9.46, "c": 5.525}, "sites": [["V", "4b", 0.25, 0.1587, 0], ["Ir", "4b", 0.25, 0.4185, 0.2611], ["Pd", "4b", 0.25, 0.1688, 0.5089], ["Pd", "4b", 0.25, 0.4127, 0.7542]]}}, "notes_on_the_results": {"notes": ["The VIr₃ in the mixture lies 19 meV per atom below a measured form, which is in space group Pm-3m (COD 1538096).", "The magnetic order is undecided, since the lowest states are too close to rank with confidence."]}, "run_times": {"relaxation_and_ground_state": ["The learned potential PET-OMat, first guess at the structure, which DFT may not use (8 atoms): 11 s on 4 vCPUs (Intel Xeon).", "r²SCAN single point (8 atoms, 96 k-points, spin-polarised): 56 s on 4 vCPUs (Intel Xeon).", "r²SCAN single point, 4 runs (16 atoms, 144 k-points, spin-polarised, light settings): 47 s to 1.8 min each on 16 vCPUs, summing to 5.1 min.", "r²SCAN relaxation, 2 runs (spin-polarised, 5 steps): 56 s (8 atoms, 320 k-points) and 88 s (16 atoms, 180 k-points) on 16 vCPUs (Intel Xeon).", "r²SCAN single point, 9 runs (8 atoms, light settings): from 16 s (288 k-points) to 55 s (288 k-points, spin-polarised) on 4 vCPUs (Intel Xeon), summing to 6.2 min.", "r²SCAN single point, 8 runs (spin-polarised): from 12 s (16 atoms, 144 k-points, light settings) to 60 s (16 atoms, 384 k-points) on 16 vCPUs, summing to 4.2 min.", "r²SCAN single point with band energies (16 atoms, 384 k-points, bands at 296 k-points, spin-polarised): 84 s on 16 vCPUs (AMD EPYC).", "r²SCAN single point with density of states (16 atoms, 108 k-points, 864-point k-mesh for the density of states, spin-polarised): 41 s on 16 vCPUs (AMD EPYC).", "r²SCAN+SOC single point with density of states (16 atoms, 108 k-points, 864-point k-mesh for the density of states): 1.7 min on 16 vCPUs (AMD EPYC).", "Together these used 4.6 vCPU-hours."]}}